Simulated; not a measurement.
{"formula": "BaAc2NpN5", "space_group": "Immm", "property": "Mössbauer parameters", "of": {"nucleus": "237Np"}, "method": {"name": "r²SCAN", "program": "dft", "known_error": "In our tests its isomer shifts missed 6 measured ones by 6 mm/s on average, of a range of 92."}, "notes": ["The parameters are for atoms at rest. They are calculated with harder PAW data than usual. Velocities are for the γ ray of 59.54 keV. The coupling is eQVzz, for the ground level's tabulated quadrupole moment Q of +3886 mb (Stone, IAEA, INDC(NDS)-0833, 2021).", "The isomer shift is against NpAl₂, from the density at the nucleus by a straight line that is fitted to the measured shifts of 6 sites. So few sites, of which only one is in a metal, make the known error itself unsure. The one of Np(VI) was missed by 16 mm/s when it was left out of the fit. We haven't compared this nucleus's calculated couplings with measured ones.", "Spin–orbit coupling is left out, which can move the gradients at and beside Np. In our tests it moved some heavy elements' by next to nothing, and Bi's in Bi₂Se₃ by over half.", "The remaining notes are on the crystal's structure and ground state.", "With spin–orbit coupling a gap in r²SCAN is usually too narrow, so it needn't be nearer the real one than the gap without."], "caution": "The crystal's structure or ground state is in some doubt; see the notes after the results.", "values": {"sites": {"Np": {"isomer_shift_mm_per_s": -71, "quadrupole_coupling_mm_per_s": null}}}, "structure": {"cell": {"a": 4.232, "b": 6.399, "c": 12.32}, "sites": [["Ba", "2a", 0, 0, 0], ["Ac", "4j", 0.5, 0, 0.2809], ["Np", "2c", 0.5, 0.5, 0], ["N", "2d", 0.5, 0, 0.5], ["N", "8l", 0, 0.2236, 0.3722]], "relaxed_in": "r²SCAN", "starting_structure": "a calculated one from the Alexandria database"}, "ground_state": {"method": "r²SCAN", "program": "dft", "energy_above_hull_meV_per_atom": 69, "magnetic_order": "none"}, "notes_on_the_results": {"notes": ["At Np the calculation gives a quadrupole coupling eQVzz of −24.98 mm/s, from Vzz = −12.8 along a (towards a neighbouring N) and η = 0.37, with Vzz in 10²¹ V/m².", "No quadrupole coupling is given as a value, since the f shell may be partly filled, and this calculation can't be relied on for which of its orbitals are filled.", "The remaining notes are on the crystal's structure and ground state.", "In r²SCAN, a gap as narrow as this crystal's is often half the real one, or less.", "Spin–orbit coupling takes the ground state's density of states at the Fermi level from 0.00 to 0.80 per eV per atom."]}, "run_times": {"this_property": ["r²SCAN single point with electric field gradients (9 atoms, 243 k-points, 800 eV cutoff): 85 s on 4 vCPUs (Intel Xeon)."]}}